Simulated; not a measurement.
{"formula": "ZnIBr2", "space_group": "P1", "property": "effective masses", "method": {"name": "r²SCAN+rVV10 without spin–orbit coupling or phonons, as the bare bands' conductivity masses, averaged over each edge's carriers at 300 K", "program": "The DFT code and BoltzTraP2 26.3.1"}, "notes": ["A carrier's mass is the harmonic mean over directions.", "The distance to the next band is the least at one k-point, among the states within 0.1 eV of the edge.", "Spin–orbit coupling on its heavy atoms can change the masses markedly.", "Values are capped at 50 mₑ. A heavier mass is only rough, and the interpolation's noise can make it far too light.", "Coordinates of k are in the reciprocal axes of the conventional cell.", "The remaining notes are on the crystal's structure and ground state.", "The gap of a halide in r²SCAN+rVV10 is typically 25 to 35% too narrow, by our tests.", "With spin–orbit coupling a gap in r²SCAN+rVV10 is usually too narrow, so it needn't be nearer the real one than the gap without."], "caution": "Some of these results are doubtful; see the notes after them.", "values": {"electron_mass_mₑ": 4.7, "electron_masses_by_direction_mₑ": {"at 18° from the normal to the ac plane": 2.1, "at 7° from a": 7.7, "at 5° from the normal to the ab plane": "over 50"}, "electron_density_of_states_mass_mₑ": 6.5, "effective_density_of_conduction_states_at_300_K_per_cm3": 4.1e+20, "conduction_bottom_at": "zone-boundary point k = (0, 0.5, 0)", "distance_to_the_next_conduction_band_eV": 1.94, "hole_mass_mₑ": 2.5, "hole_masses_by_direction_mₑ": {"at 22° from the normal to the bc plane": 1.4, "at 10° from [01−1]": 2.0, "at 13° from [111]": 28}, "hole_density_of_states_mass_mₑ": 4.4, "effective_density_of_valence_states_at_300_K_per_cm3": 2.3e+20, "valence_top_at": "zone-boundary point k = (0, 0.5, −0.5)", "distance_to_the_next_valence_band_eV": 0.06}, "structure": {"cell": {"a": 5.946, "b": 6.401, "c": 8.606, "alpha": 92.93, "beta": 69.58, "gamma": 62.53}, "sites": [["Zn", "1a", 0, 0, 0], ["Zn", "1a", 0.1963, 0.4317, 0.1709], ["I", "1a", 0.205, 0.6265, 0.4422], ["I", "1a", 0.3197, 0.2284, 0.5952], ["Br", "1a", 0.0454, 0.1455, 0.2479], ["Br", "1a", 0.4361, 0.8344, 0.7556], ["Br", "1a", 0.6357, 0.2888, 0.9289], ["Br", "1a", 0.8464, 0.7179, 0.0887]], "relaxed_in": "r²SCAN+rVV10", "starting_structure": "a calculated one from the Alexandria database"}, "ground_state": {"method": "r²SCAN+rVV10", "program": "dft", "energy_above_hull_meV_per_atom": 34, "magnetic_order": "none"}, "notes_on_the_results": {"notes": ["Electrons, whose edge lies at the zone-boundary point k = (0, 0.5, 0): 2.06 mₑ at 18° from the normal to the ac plane, 7.68 at 7° from a and 50 at 5° from the normal to the ab plane, with a harmonic mean of 4.72. Their density-of-states mass, with all bands and valleys, is 6.47 mₑ. At the edge's own wavevector, the next band lies 2.46 eV higher. Among the states within 0.1 eV of the edge, that vertical distance falls to about 1.94 eV."], "on_the_method": {"known_error": "We have no test on bands as narrow as its electrons', whose masses depend strongly on the functional, and whose real carriers often hop as small polarons, while in our tests the holes' masses of nine semiconductors were 13% off HSE06's."}}, "run_times": {"this_property": ["r²SCAN+rVV10 single point with band energies, 5 runs (8 atoms, 48 k-points): from 7 s (bands at 267 k-points) to 29 s (bands at 320 k-points) on 16 vCPUs, summing to 83 s.", "BoltzTraP2, band interpolation and Boltzmann transport (8 atoms, 3 bands, 631 irreducible k-points): 10 s on 4 vCPUs (AMD EPYC).", "Together these used 23 vCPU-minutes."]}}